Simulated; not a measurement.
{"material": "amorphous SiO₂/largely crystalline HfO₂ with an oxide layer of 75% Hg and 25% Ta", "family": "dipole layers between amorphous silica and largely crystalline hafnia", "design": {"dopant": "Hg", "codopant": "Ta", "share": 25}, "added_cations_1e14_per_cm2": {"Hg": 5.44, "Ta": 1.81}, "method": "Learned potentials made this structure. NEP89 quenched the two films, and PET-MAD relaxed them, and then, with every mass set to 25 u, melted the middle of the stack at 5000 K, held it at 3200 K for 4.5 ps, cooled it to 1400 K in 9 ps and then to 100 K, and relaxed it. r²SCAN at 500 eV (PAW, Γ point, dipole correction) then relaxed it for up to 12 steps, towards 0.12 eV/Å. Atoms tagged 0 stayed where the potentials put them, and those tagged 2 moved as one body. The undoped stacks' and crystalline oxides' values were calculated beforehand in the DFT code, with the same PAW files. A threshold shift is the vacuum step of a blank, which is the same stack with a layer of HfO₂, less this stack's.", "check_against_measurements": "This method missed its check: for six elements, differences between mean shifts were 0.32 V off, where 0.25 was allowed and predicting no change gives 0.44. That supports a large change's direction, and not its size. The other quantities are unchecked. No measured shift was compared for Hg.", "limits": "There is no silicon channel, gate metal or fixed charge, and the layer was put at the interface by hand. The potentials have no explicit long-range electrostatics. PET-MAD's energies favour large dipoles more than r²SCAN's do, so it probably exaggerates differences between layers. The slab's free faces can set its gap. The melt's height is fixed by an assumed volume for each oxide, which the added thickness mostly repeats.", "note": "This is one small glass. Its step scatters from glass to glass by 0.6 to 1.2 V, depending on the layer, so only the mean of many is a prediction. A state's shares are as the DFT code divides it among the atoms, and another division would give other shares.", "zero_of_the_shifts": "The blank only adds HfO₂ to HfO₂, which should shift nothing, yet its vacuum step lies 0.26 ± 0.05 V from that of the stack with no layer, for an unknown cause. So the zero of these shifts is unsure by about that much, and those from the blank were mostly more negative than the measured ones.", "r2SCAN": {"vacuum_step_hafnia_less_silica_eV": -1.055, "slab_gap_eV": 2.136, "highest_filled_state_shares": {"O": 0.69, "Si": 0.0, "Hf": 0.03, "Hg": 0.27, "Ta": 0.0}, "lowest_empty_state_shares": {"O": 0.44, "Si": 0.0, "Hf": 0.02, "Hg": 0.48, "Ta": 0.05}, "threshold_shift_V": -0.373, "largest_force_left_eV_per_angstrom": 0.115, "dopants": {"Hg": {"effective_coordination_number": 2.09, "oxygen_bond_angstrom": 2.092, "share_of_its_oxygens_on_Si": 0.18, "share_of_its_oxygens_on_Hf": 0.55}, "Ta": {"effective_coordination_number": 4.36, "oxygen_bond_angstrom": 1.908, "share_of_its_oxygens_on_Si": 0.0, "share_of_its_oxygens_on_Hf": 0.67}}, "Si_O_Si_bridges": 47, "oxygens_on_one_Si": 2, "O_O_bonds": 1}, "structure_from_the_learned_potentials": {"cell_angstrom": [10.5, 10.5, 29.0], "elements": "O Si Si Si O O O Si O O O Si Si O Si O Si Si Si O Si O O Si O O O Si Si O O O O O Si O O Si O O Si O O O O Si O O Si O O O O Si O Si O O O Si Si O O Si O O O O O O O O O O O O O O O Hf O O O Hf O O O Hf O O Hf O Hf O O O O Hf O O O Hf O O Hf O O Hf Hf Hf O O O Hf O Hf O O O O O Hf Hf Hf Hf O O O Hf Hf O O Hf O O O Hf Hf Hf O Hf O O O O Hg Ta O Hg Ta O O Hg O O O Hg O Hg O O O Hg", "tags": "0011110000011011100100011010011000111010011111001101010011111000110111101221211111121212122121112112222112212112212122121212211112221222112122211111111111111111111", "positions_angstrom": [[3.377, 3.662, 5.772], [4.443, 4.417, 6.755], [7.152, 6.546, 8.93], [5.083, 0.975, 12.304], [7.749, 6.85, 12.108], [1.524, 6.504, 11.947], [4.053, 10.207, 8.22], [3.452, 9.07, 7.217], [10.32, 10.194, 5.585], [0.429, 7.787, 6.868], [9.6, 4.135, 7.083], [3.725, 8.917, 11.843], [4.934, 10.322, 9.604], [0.727, 4.237, 5.128], [4.787, 3.856, 12.376], [4.646, 1.001, 10.702], [0.984, 7.88, 11.233], [1.226, 7.245, 8.217], [0.24, 4.218, 8.202], [3.5, 4.804, 12.81], [5.361, 7.169, 6.7], [0.87, 9.965, 8.04], [9.397, 2.346, 5.094], [8.463, 8.008, 11.177], [0.783, 1.217, 9.902], [4.699, 8.564, 6.313], [8.297, 1.791, 10.576], [9.644, 3.925, 5.496], [10.428, 0.563, 8.715], [2.092, 9.023, 11.615], [9.117, 10.304, 9.238], [4.219, 6.012, 6.633], [7.773, 5.666, 7.727], [6.551, 6.678, 5.708], [1.374, 2.211, 11.05], [4.783, 3.616, 10.779], [9.936, 3.749, 9.51], [0.819, 9.331, 6.54], [4.652, 2.392, 13.048], [2.749, 7.837, 8.055], [1.814, 3.294, 5.974], [8.281, 7.488, 9.635], [2.247, 1.548, 12.203], [4.274, 10.106, 12.825], [6.103, 4.77, 12.665], [3.095, 6.088, 11.866], [6.019, 4.172, 6.363], [0.948, 5.666, 8.313], [7.882, 0.225, 10.191], [6.522, 0.053, 9.31], [9.992, 1.498, 7.462], [9.98, 8.124, 11.769], [1.41, 1.772, 5.564], [3.601, 4.13, 9.805], [2.364, 9.515, 6.089], [7.235, 5.285, 6.218], [3.947, 7.383, 12.377], [2.237, 3.334, 10.221], [0.761, 7.782, 9.658], [9.226, 3.123, 10.824], [7.199, 5.377, 11.635], [4.112, 3.984, 8.28], [5.928, 7.349, 8.228], [10.37, 1.303, 5.88], [6.603, 5.598, 10.134], [0.001, 2.779, 11.773], [1.483, 3.366, 7.572], [7.876, 9.508, 11.3], [4.564, 8.973, 10.45], [8.372, 4.262, 11.568], [3.373, 5.684, 10.305], [8.346, 4.826, 5.101], [1.441, 3.95, 19.939], [3.289, 5.379, 22.088], [10.288, 0.128, 22.085], [8.536, 1.411, 20.216], [6.788, 7.906, 21.898], [7.745, 2.196, 17.919], [0.779, 8.843, 17.253], [3.188, 8.168, 19.704], [4.977, 6.708, 20.22], [9.9, 5.284, 14.618], [1.486, 1.458, 20.256], [10.289, 3.905, 23.474], [3.595, 4.312, 18.726], [8.537, 2.611, 23.845], [5.302, 4.912, 16.419], [1.539, 1.242, 22.368], [1.417, 4.61, 16.453], [5.038, 7.864, 23.854], [3.289, 3.903, 23.471], [10.238, 6.516, 18.366], [5.04, 1.24, 22.368], [8.508, 6.76, 20.275], [1.422, 9.264, 19.873], [4.92, 9.262, 19.834], [3.287, 2.652, 21.884], [8.612, 0.271, 18.198], [5.077, 1.804, 20.146], [1.542, 5.051, 23.905], [3.289, 0.125, 22.082], [8.539, 6.497, 22.385], [1.538, 2.611, 23.838], [8.59, 3.988, 20.075], [1.531, 5.394, 18.568], [8.539, 10.308, 23.902], [10.29, 5.381, 22.092], [6.764, 8.359, 19.75], [10.288, 9.16, 23.48], [1.505, 0.076, 18.203], [1.456, 0.681, 16.004], [5.039, 2.61, 23.84], [10.281, 2.656, 21.887], [8.468, 5.436, 18.685], [5.039, 5.05, 23.903], [10.261, 8.024, 19.772], [10.28, 7.908, 21.899], [8.536, 7.865, 23.86], [10.365, 1.356, 18.254], [6.787, 2.654, 21.885], [3.046, 1.409, 18.244], [8.538, 1.244, 22.37], [6.951, 2.665, 19.796], [5.041, 6.492, 22.381], [6.79, 3.903, 23.473], [8.603, 9.272, 19.783], [4.785, 9.991, 16.109], [8.2, 4.628, 16.689], [4.747, 0.137, 17.978], [3.289, 9.159, 23.477], [6.791, 5.379, 22.09], [1.54, 10.306, 23.899], [10.278, 2.739, 19.736], [5.038, 10.306, 23.9], [1.536, 7.864, 23.852], [8.541, 5.052, 23.906], [5.006, 5.794, 18.427], [3.158, 2.661, 19.779], [6.789, 9.158, 23.479], [5.297, 2.069, 17.301], [1.539, 6.494, 22.382], [6.79, 0.126, 22.085], [3.286, 7.904, 21.896], [6.81, 6.928, 18.282], [10.073, 9.163, 18.002], [3.36, 4.576, 15.892], [9.965, 4.098, 15.988], [3.173, 9.388, 18.061], [6.696, 10.204, 15.623], [6.522, 3.306, 16.69], [9.722, 2.56, 15.017], [6.449, 4.349, 18.765], [9.96, 7.357, 14.51], [10.2, 4.088, 18.088], [6.669, 0.846, 12.563], [3.181, 6.73, 18.157], [8.22, 1.717, 13.728], [1.551, 6.702, 20.215], [1.945, 1.228, 14.154], [8.616, 0.088, 16.146], [6.708, 10.052, 18.366], [6.721, 2.784, 15.011], [0.062, 9.728, 15.108]]}, "structure_after_r2SCAN": {"cell_angstrom": [10.5, 10.5, 29.0], "elements": "O Si Si Si O O O Si O O O Si Si O Si O Si Si Si O Si O O Si O O O Si Si O O O O O Si O O Si O O Si O O O O Si O O Si O O O O Si O Si O O O Si Si O O Si O O O O O O O O O O O O O O O Hf O O O Hf O O O Hf O O Hf O Hf O O O O Hf O O O Hf O O Hf O O Hf Hf Hf O O O Hf O Hf O O O O O Hf Hf Hf Hf O O O Hf Hf O O Hf O O O Hf Hf Hf O Hf O O O O Hg Ta O Hg Ta O O Hg O O O Hg O Hg O O O Hg", "tags": "0011110000011011100100011010011000111010011111001101010011111000110111101221211111121212122121112112222112212112212122121212211112221222112122211111111111111111111", "positions_angstrom": [[3.377, 3.662, 5.772], [4.443, 4.417, 6.755], [7.149, 6.547, 8.929], [4.792, 1.022, 12.18], [7.649, 6.917, 12.07], [1.477, 6.491, 11.903], [4.053, 10.207, 8.22], [3.452, 9.07, 7.217], [10.32, 10.194, 5.585], [0.429, 7.787, 6.868], [9.6, 4.135, 7.083], [3.668, 8.904, 11.797], [4.884, 10.351, 9.603], [0.727, 4.237, 5.128], [4.735, 3.882, 12.369], [4.34, 1.017, 10.597], [0.926, 7.867, 11.212], [1.226, 7.245, 8.217], [0.24, 4.218, 8.202], [3.452, 4.83, 12.764], [5.361, 7.169, 6.7], [0.87, 9.965, 8.04], [9.397, 2.346, 5.094], [8.418, 8.06, 11.158], [0.78, 1.218, 9.903], [4.699, 8.564, 6.313], [8.307, 1.862, 10.644], [9.644, 3.925, 5.496], [10.428, 0.563, 8.715], [2.047, 9.005, 11.547], [9.076, 10.387, 9.263], [4.219, 6.012, 6.633], [7.773, 5.666, 7.727], [6.551, 6.678, 5.708], [1.369, 2.172, 11.083], [4.814, 3.644, 10.766], [9.942, 3.77, 9.515], [0.819, 9.331, 6.54], [4.427, 2.41, 12.956], [2.749, 7.837, 8.055], [1.814, 3.294, 5.974], [8.248, 7.533, 9.62], [2.109, 1.413, 12.284], [4.162, 10.108, 12.784], [6.088, 4.753, 12.653], [3.049, 6.091, 11.817], [6.019, 4.172, 6.363], [0.948, 5.666, 8.313], [7.848, 0.317, 10.246], [6.463, 0.178, 9.391], [9.992, 1.498, 7.462], [9.933, 8.131, 11.756], [1.41, 1.772, 5.564], [3.604, 4.11, 9.807], [2.364, 9.515, 6.089], [7.235, 5.285, 6.218], [3.91, 7.381, 12.32], [2.285, 3.268, 10.278], [0.706, 7.781, 9.634], [9.249, 3.182, 10.858], [7.181, 5.397, 11.637], [4.112, 3.984, 8.28], [5.928, 7.349, 8.228], [10.37, 1.303, 5.88], [6.609, 5.592, 10.124], [0.034, 2.836, 11.783], [1.483, 3.366, 7.572], [7.855, 9.564, 11.317], [4.578, 8.99, 10.449], [8.415, 4.354, 11.581], [3.33, 5.668, 10.263], [8.346, 4.826, 5.101], [0.157, 4.137, 19.88], [1.978, 5.578, 21.992], [8.977, 0.327, 21.989], [7.243, 1.613, 20.118], [5.476, 8.106, 21.802], [6.402, 2.367, 17.855], [-0.575, 9.154, 17.122], [1.901, 8.37, 19.596], [3.687, 6.889, 20.111], [8.632, 5.599, 14.587], [0.193, 1.641, 20.135], [8.978, 4.104, 23.377], [2.308, 4.51, 18.636], [7.226, 2.811, 23.749], [4.05, 5.08, 16.281], [0.227, 1.441, 22.271], [0.157, 4.948, 16.393], [3.726, 8.063, 23.757], [1.978, 4.103, 23.374], [8.947, 6.721, 18.29], [3.729, 1.44, 22.271], [7.186, 6.974, 20.181], [0.125, 9.451, 19.753], [3.621, 9.462, 19.738], [1.976, 2.852, 21.788], [7.308, 0.444, 18.102], [3.79, 2.026, 20.023], [0.231, 5.251, 23.808], [1.977, 0.325, 21.986], [7.227, 6.696, 22.289], [0.226, 2.81, 23.742], [7.304, 4.19, 19.976], [0.25, 5.593, 18.526], [7.228, 10.507, 23.805], [8.978, 5.58, 21.996], [5.453, 8.547, 19.655], [8.976, 9.36, 23.384], [0.239, 0.308, 18.135], [0.409, 0.866, 15.878], [3.727, 2.809, 23.743], [8.97, 2.856, 21.79], [7.171, 5.646, 18.602], [3.728, 5.25, 23.807], [8.943, 8.235, 19.683], [8.968, 8.107, 21.802], [7.224, 8.064, 23.764], [9.064, 1.541, 18.137], [5.476, 2.854, 21.789], [1.795, 1.62, 18.146], [7.227, 1.444, 22.274], [5.667, 2.886, 19.72], [3.729, 6.692, 22.285], [5.479, 4.103, 23.377], [7.279, 9.477, 19.718], [3.51, 10.145, 15.925], [6.956, 4.857, 16.649], [3.464, 0.327, 17.79], [1.977, 9.359, 23.38], [5.479, 5.579, 21.994], [0.228, 10.506, 23.802], [8.988, 2.925, 19.635], [3.726, 10.506, 23.803], [0.224, 8.064, 23.756], [7.229, 5.252, 23.809], [3.726, 5.993, 18.306], [1.873, 2.862, 19.685], [5.477, 9.358, 23.383], [3.998, 2.215, 16.973], [0.227, 6.693, 22.285], [5.478, 0.326, 21.989], [1.975, 8.104, 21.8], [5.511, 7.12, 18.175], [8.73, 9.351, 17.912], [2.09, 4.802, 15.855], [8.753, 4.397, 15.943], [1.888, 9.594, 17.945], [5.448, 10.366, 15.512], [5.289, 3.478, 16.571], [8.789, 2.817, 15.041], [5.146, 4.529, 18.649], [8.732, 7.679, 14.436], [8.96, 4.291, 18.029], [6.408, 0.946, 12.285], [1.898, 6.931, 18.06], [7.51, 1.832, 13.759], [0.253, 6.91, 20.13], [1.397, 1.174, 14.166], [7.355, 0.275, 16.044], [5.403, 10.207, 18.23], [5.865, 2.968, 14.982], [-1.069, 10.059, 14.953]]}, "run_times": ["melt and quench of 2 cells with the learned potential PET-MAD, 64 runs (163 atoms): 2,090 to 4,747 s each on 4 vCPUs (AMD EPYC, Intel Xeon).", "r²SCAN relaxation, 121 runs (163 atoms): 178 to 1,068 s each on 16 vCPUs (AMD EPYC, Intel Xeon).", "HSE06 single point, 3 runs (163 atoms): 569 to 988 s each on 16 vCPUs (AMD EPYC, Intel Xeon)."]}